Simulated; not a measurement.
{"formula": "Sc4Cu3Ag", "space_group": "Pmmm", "property": "electric field gradients and quadrupole couplings", "method": {"name": "r²SCAN", "program": "dft", "known_error": "In our tests on 74 crystals, 83 quadrupole couplings of various elements lay typically 10% from the measured ones, and within 25% four times in five, though small ones can be far off."}, "caution": "Some of these results are doubtful; see the notes after them.", "values": {"sites": null}, "structure": {"cell": {"a": 3.291, "b": 4.652, "c": 9.26}, "sites": [["Sc", "1a", 0, 0, 0], ["Sc", "1c", 0, 0, 0.5], ["Sc", "2r", 0, 0.5, 0.2389], ["Cu", "1f", 0.5, 0.5, 0], ["Cu", "2s", 0.5, 0, 0.2492], ["Ag", "1h", 0.5, 0.5, 0.5]], "relaxed_in": "r²SCAN", "starting_structure": "a calculated one from the Alexandria database"}, "ground_state": {"method": "r²SCAN", "program": "dft", "energy_above_hull_meV_per_atom": 14, "magnetic_order": "none"}, "notes_on_the_results": {"notes": ["The gradients are for atoms at rest. Vzz is the tensor's principal value of largest size, in 10²¹ V/m², and η its asymmetry. C_Q is the size of eQVzz/h, for ⁶³Cu, which has spin 3/2 and Q = −220 mb (Stone, IAEA, INDC(NDS)-0833, 2021). A site's number counts its element's sites in the structure's order. None is given as a value, since a gradient at Cu didn't settle.", "At Cu1, Vzz = +0.84 along c and η = 0.80, so ⁶³Cu has C_Q = 4.49 MHz and its NQR line at 2.47 MHz. A coarser mesh of k-points changes it by 7%.", "The gradient at Cu2 didn't settle, since its Vzz of about −0.17 changes by 0.04 on a coarser mesh of k-points.", "By Löwdin's projections, Cu1's d orbitals hold 9.68 electrons, and dxy + dx²−y² − (dxz + dyz)/2 − dz² is +0.01, with z along the axis of Vzz. These counts move charge from anions to cations, so they compare only between sites with like neighbours, and to about 0.03 electron. A positive imbalance makes Vzz more positive, but uneven p orbitals, which aren't counted, often outweigh it.", "Vzz at other sites: Sc1 −0.14, Sc2 −0.12, Sc3 +0.14, Ag −1.43.", "At another element's site that isn't called unsure, a coarser mesh of k-points may change the gradient by up to a quarter, or by 0.04 × 10²¹ V/m² where it is small.", "The remaining notes are on the crystal's structure and ground state.", "Another structure of this formula, one built by analogy with a form of Sc₄PdCu₃, in space group P4/mmm, lies 11 meV per atom below the crystal."]}, "run_times": {"this_property": ["r²SCAN single point with electric field gradients, 2 runs (8 atoms): 12 s (1,260 k-points) and 25 s (2,808 k-points) on 16 vCPUs (AMD EPYC).", "r²SCAN single point (8 atoms, 616 k-points): 33 s on 4 vCPUs (AMD EPYC).", "Together these used 12 vCPU-minutes."]}}